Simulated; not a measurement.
{"formula": "LiPd2Sn2", "space_group": "P-3m1", "property": "optical response and colour of a metal", "method": {"name": "r²SCAN", "program": "dft", "known_error": "In our tests on 21 metals, its reflectance near 633 nm missed the measured one by 4 percentage points in the median, but by 19 to 28 in copper, TiN and AuAl₂, and in an earlier test by 38 in VN."}, "notes": ["The spectrum is that of independent particles, without local fields or spin–orbit coupling. The free electrons' damping isn't calculated, but taken as 0.1 eV. The transitions between bands are smeared by 0.1 eV, and their lifetimes, which would smooth peaks and dips, are left out.", "A reflectance is a flat surface's at normal incidence, and the colour is that of its mirror reflection in daylight. They and ε are means over polarisations. The film is free-standing and has that mean ε, and the sunlight is AM1.5G. The sphere is far smaller than the wavelength, and a value for a range is a mean over photon energy.", "The lowest plasmon is taken as the first energy at which ε₁ rises through zero with an ε₂ under 2, or under 5 if that zero is sharp. The strongest peak of energy loss can lie far higher. Over 8 eV ε₁ often grazes zero, so the plasmon can be many eV wide, and another zero could have counted. Its energy hasn't been tested against measurement."], "values": {"unscreened_plasma_energy_of_free_electrons_eV": 5.67, "least_unscreened_plasma_energy_over_polarisations_eV": 5.34, "polarisation_of_plasmon_and_onset": "along c", "lowest_plasmon_eV": 13.06, "interband_onset_eV": null, "reflectance_percent": {"450 nm": 58, "550 nm": 52, "633 nm": 51, "650 nm": 51}, "permittivity_at_633_nm": {"ε1": 2.7, "ε2": 20}, "interband_ε2": {"0.5 eV": 10, "0.75 eV": 10, "1 eV": 7.9, "1.25 eV": 8.7, "1.5 eV": 15, "2 eV": 19, "3 eV": 11, "5 eV": 6.8}, "colour_CIELAB": {"L*": 78, "a*": 0, "b*": -5, "C*": 5}, "sunlight_absorbed_by_an_opaque_piece_percent": 43, "daylight_through_a_10_nm_film_percent": 21, "width_of_hyperbolic_range_eV": 0.0, "absorption_of_a_small_sphere_in_water_um2_per_um3": {"400 to 700 nm": 15, "700 to 1350 nm": 8.5}, "mean_interband_ε2_from_800_to_2500_nm": 9.7}, "structure": {"cell": {"a": 4.495, "c": 5.378}, "sites": [["Li", "1a", 0, 0, 0], ["Pd", "2d", "1/3", "2/3", 0.1634], ["Sn", "2d", "1/3", "2/3", 0.6661]], "relaxed_in": "r²SCAN", "starting_structure": "a calculated one from the Open Quantum Materials Database"}, "ground_state": {"method": "r²SCAN", "program": "dft", "energy_above_hull_meV_per_atom": 0, "magnetic_order": "none"}, "notes_on_the_results": {"notes": ["The free electrons' plasma energy is 5.67 eV (5.3 across c and 6.3 along c). The plasmon is given for light polarised along c, where the crystal conducts best. That polarisation's ε₁ first rises through zero at 1.27 eV, but with an ε₂ of 9.3 that is too damped to count as a plasmon. The lowest zero that is sharp, or has little loss, is the plasmon at 13.06 eV.", "Up to 8 eV, the mean ε₂ of the transitions between bands has local peaks of 22 at 2.3 eV and 7.6 at 5.2 eV. For light polarised along c, the ε₂ of the transitions between bands is already over 1 at 0.3 eV, the lowest energy that is looked at, so no onset is given. A clear window, in which it stays under 1 just above the plasmon, is looked for only where the plasmon lies under 5 eV.", "At 633 nm, depending on the polarisation, it reflects 49% across c and 55% along c, a contrast of 6 points.", "Between 0.5 and 5 eV, a small sphere of it in water absorbs with its most prominent peak at 1.21 eV, where its cross-section for each volume is 13 μm² per μm³ and ε is −3.9 + 8.4i for the polarisation that absorbs most. By 5 eV that cross-section has risen further, to 52. The sphere's plasmon needs ε₁ near −3.5 and a small ε₂.", "From 3.78 eV to 4.93 eV, ε₁ is negative for one polarisation and positive for another, and that is the widest of several such stretches. But to count as hyperbolic it has to be larger in size than ε₂ in both, and no such range is 0.05 eV wide. Within that stretch it comes nearest at 4.54 eV, where ε is 1.2 + 5.3i across c and −1.4 + 6.3i along c."]}, "run_times": {"this_property": ["r²SCAN single point with independent-particle optics (5 atoms, 800 k-points, 73 bands, k·p interpolation between the k-points): 27 s on 4 vCPUs (AMD EPYC)."]}}